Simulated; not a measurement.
{"formula": "Gd2US5", "space_group": "Pnma", "property": "orbital make-up of the electronic states", "method": {"name": "r²SCAN, with Löwdin's projections of the states", "program": "our DFT code", "known_error": "In our tests on 61 crystals, our DFT code and VASP agreed within 0.05 eV on a centre and 1 point on a share nine times in ten, but another choice of orbitals often changes a share by 10 to 60% of itself, and typically moves a centre by 0.1 eV, or by 0.3 for an early metal's d and 0.7 for a metal's p."}, "notes": ["Our DFT code projects the states on free atoms' orbitals, made orthogonal by Löwdin's method, and our own script averages over energy, so counts and shares are approximate.", "A shell's centre is the mean energy of the middle 80% of its filled states, over all its element's atoms, and its marks are the means around their 10% and 90% points. Its count includes its share of the bonds, so a formally empty shell has one too.", "r²SCAN puts Gd's filled 4f states about 3 eV too high, and its empty ones too low.", "In reality the 5f states of U are much changed by spin–orbit coupling and by correlation, which are left out, so their figures are only a rough guide.", "The shares of the highest filled and the lowest empty state are means over any states that are degenerate with them. Those within 0.3 eV can differ, since a flatter band nearby can outweigh that state.", "The rest of the states lies in shells that aren't named, such as most elements' outer s, or in no orbital, as between the atoms. Most metals' empty p shells aren't projected on, so their neighbours' counts and shares take in part of that weight.", "The d shells of Gd and U are wide enough to take in part of the neighbours' states, so their weight in the filled states can be too high.", "These states are calculated without spin–orbit coupling, which would split Gd 4f.", "The remaining notes are on the crystal's structure and ground state.", "A partly filled 5f shell has several states in r²SCAN, and a calculation can end in one that is up to 0.1 eV per atom above the lowest, with another gap and another ranking of the magnetic orders.", "The ground state's moments on uranium are the spins alone, without the orbital moments that spin–orbit coupling brings. The real moments on uranium, and their order, may be quite different, or they may vanish.", "r²SCAN puts the filled 5f levels of uranium too high and the empty ones too low, so the real gap may be much wider than r²SCAN's.", "With spin–orbit coupling a gap in r²SCAN is usually too narrow, so it needn't be nearer the real one than the gap without.", "r²SCAN can choose the wrong magnetic order, or give one to a crystal that really has none."], "caution": "The crystal's structure or ground state is in some doubt; see the notes after the results.", "values": {"filled_shells": {"Gd 5d": {"electrons_per_atom": 1.8, "centre_eV": null, "lower_mark_eV": null, "upper_mark_eV": -2.2}, "Gd 4f": {"electrons_per_atom": 7.1, "centre_eV": -5.8, "lower_mark_eV": -5.8, "upper_mark_eV": -5.7}, "U 6d": {"electrons_per_atom": 2.4, "centre_eV": null, "lower_mark_eV": null, "upper_mark_eV": -2.3}, "U 5f": {"electrons_per_atom": 2.9, "centre_eV": -1.05, "lower_mark_eV": -3.2, "upper_mark_eV": -0.2}, "S 3p": {"electrons_per_atom": 4.6, "centre_eV": -3.32, "lower_mark_eV": -5.0, "upper_mark_eV": -1.8}}, "shares_within_0.3_eV_of_the_valence_band_top_percent": {"U 5f": 78, "S 3p": 15, "Gd 5d": 3, "U 6d": 2, "Gd 4f": 1, "the rest": 2}, "shares_within_0.3_eV_of_the_conduction_band_bottom_percent": {"U 5f": 79, "Gd 5d": 6, "S 3p": 6, "U 6d": 4, "Gd 4f": 2, "the rest": 3}, "shares_of_the_highest_filled_state_percent": {"U 5f": 70, "S 3p": 24, "U 6d": 2, "Gd 5d": 1, "Gd 4f": 1, "the rest": 2}, "shares_of_the_lowest_empty_state_percent": {"U 5f": 56, "Gd 5d": 25, "U 6d": 7, "S 3p": 4, "Gd 4f": 2, "the rest": 6}, "other_spins_edge_below_the_valence_band_top_eV": 1.13, "other_spins_edge_above_the_conduction_band_bottom_eV": 0.38, "top_and_bottom_have_opposite_spins": false}, "structure": {"cell": {"a": 11.763, "b": 8.013, "c": 7.449}, "sites": [["Gd", "8d", 0.1784, 0.0011, 0.0153], ["U", "4c", 0.489, 0.25, 0.0768], ["S", "4c", 0.2164, 0.25, 0.2973], ["S", "4c", 0.3149, 0.25, 0.8264], ["S", "4c", 0.4996, 0.25, 0.4604], ["S", "8d", 0.0998, 0.0436, 0.6601]], "relaxed_in": "r²SCAN", "starting_structure": "a calculated one from the Materials Project"}, "ground_state": {"method": "r²SCAN", "program": "our DFT code", "energy_above_hull_meV_per_atom": 0, "magnetic_order": "ferrimagnetic", "kind_of_order_is_decided_in_this_method": false}, "notes_on_the_results": {"notes": ["Part of Gd 5d lies far down, among the s bands, which pull its lower mark down to −12.8 eV, and can pull its centre too, which comes out at −4.64 eV, so neither is given as a value.", "Part of U 6d lies far down, among the s bands, which pull its lower mark down to −13.0 eV, and can pull its centre too, which comes out at −5.46 eV, so neither is given as a value.", "Energies are from the valence-band top, and states are counted down to −12 eV, or −17 for Gd 5d, U 6d and S 3p. A shell may have gaps between its marks, so its centre is a mean and needn't be a level. Weight in a distant band can pull a mark far out, and the centre too.", "The remaining notes are on the crystal's structure and ground state.", "The magnetic order is undecided, since the lowest states are too close to rank with confidence.", "The gap depends on the order: in r²SCAN and on the same k-points, another state, with opposed spins and no net moment, has a gap that is 0.13 eV wider."]}, "run_times": {"this_property": ["Our DFT code, r²SCAN single point with density of states (32 atoms, 48 k-points, 280-point k-mesh for the density of states, spin-polarised): 10 min on 16 vCPUs (AMD EPYC)."]}}